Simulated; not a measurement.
{"formula": "Mn6CoRu", "space_group": "Cmmm", "property": "Bader charges", "method": {"name": "r²SCAN, with Bader's analysis of the density", "program": "our DFT code", "known_error": "In our tests on over 100 crystals, our DFT code's and VASP's mean charges of an element differed by 0.01 e in the median, and by about 0.3 e at most, in perchlorates, where our DFT code's match a calculation with all the electrons."}, "notes": ["Sites are numbered by element in the order of the structure's list, and are given only where an element's atoms differ by 0.05 e or more.", "A Bader charge is not an oxidation state: in a salt it's usually smaller, and in an alloy it also counts how the atoms share the space.", "Our own script averages the atoms' charges, and gives any maximum of the density on a bond between two like atoms of a non-metal or metalloid to those atoms.", "Electrons between the atoms, as in an electride, count as an atom's unless the density has a maximum there.", "The remaining notes are on the crystal's structure and ground state.", "r²SCAN puts the magnetic metals Cr, Fe and Co too low in energy beside many of their compounds, so one that has been made can seem unstable, most of all where that element is among its competing phases.", "r²SCAN can give a metal moments that are too large, or that the real one lacks, and can choose the wrong order.", "r²SCAN's large moments on Mn made several metals' volumes over 5% too large in our tests."], "structure": {"cell": {"a": 6.682, "b": 8.035, "c": 4.012}, "sites": [["Mn", "4e", 0.25, 0.25, 0], ["Mn", "4h", 0.2329, 0, 0.5], ["Mn", "4j", 0, 0.2603, 0.5], ["Co", "2a", 0, 0, 0], ["Ru", "2b", 0.5, 0, 0]], "relaxed_in": "r²SCAN", "starting_structure": "a calculated one from the Alexandria database"}, "values": {"mean_charges_e": {"Mn": 0.27, "Co": -0.53, "Ru": -1.07}, "charges_of_unlike_sites_e": {"Mn1": 0.34, "Mn2": 0.31, "Mn3": 0.15}, "mean_basin_volumes_Å3": {"Mn": 12.5, "Co": 14.2, "Ru": 18.6}}, "ground_state": {"method": "r²SCAN", "program": "our DFT code", "energy_above_hull_meV_per_atom": 23, "magnetic_order": "ferrimagnetic"}, "run_times": {"this_property": ["Our DFT code, r²SCAN single point with Bader charges (8 atoms, 768 k-points, spin-polarised): 38 s on 16 vCPUs (AMD EPYC)."]}}